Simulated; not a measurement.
{"formula": "SrMgSe2", "space_group": "R-3m", "property": "refractive index and optical absorption", "method": {"name": "r²SCAN+rVV10 by independent particles, moved to HSE06's gap, without excitons, local fields, phonons or spin–orbit coupling", "program": "dft", "known_error": "In our tests on 54 crystals with direct gaps over 1.2 eV, it missed the refractive index measured below the gap by 3% on average, while Abbe numbers were about a quarter too high, and absorption near the edge was often only half the measured."}, "notes": ["The onsets share the error of HSE06's gap. In our tests on 150 semiconductors to which it gave 1 to 4 eV, HSE06 missed the measured gap by 0.3 eV on average, and was up to about 1 eV too narrow in ionic ones.", "The remaining notes are on the crystal's structure and ground state.", "The gap in r²SCAN+rVV10 is typically 20 to 30% too narrow, by our tests."], "caution": "Some of these results are doubtful; see the notes after them.", "structure": {"cell": {"a": 4.136, "c": 20.3}, "sites": [["Sr", "3a", 0, 0, 0], ["Mg", "3b", 0, 0, 0.5], ["Se", "6c", 0, 0, 0.2391]], "relaxed_in": "r²SCAN+rVV10", "starting_structure": "a calculated one from the Alexandria database"}, "values": {"refractive_index_at_long_wavelengths": 2.34, "electronic_permittivity": 5.46, "refractive_index_at_589_nm": 2.46, "refractive_index_at_589_nm_by_polarisation": {"across c": 2.45, "along c": 2.48}, "birefringence_at_long_wavelengths": 0.014, "birefringence_at_589_nm": 0.022, "abbe_number": 14, "onset_of_direct_absorption_at_1_per_μm_eV": 3.43, "onset_above_band_gap_eV": 0.25, "onset_of_direct_absorption_at_10_per_μm_eV": 3.99, "direct_absorption_at_589_nm_per_μm": 0, "efficiency_of_an_ideal_solar_cell_0.5_μm_thick_by_direct_absorption_percent": 1.7}, "ground_state": {"method": "r²SCAN+rVV10", "program": "dft", "energy_above_hull_meV_per_atom": 56, "magnetic_order": "none"}, "notes_on_the_results": {"notes": ["Every transition is moved up by 0.22 eV, which makes the least direct gap 3.27 eV, as in HSE06. The band gap in HSE06 is 3.18 eV, and without phonons nothing is absorbed between the two.", "The transition across r²SCAN+rVV10's least direct gap, at Γ, is allowed: its Kane energy 2|p|²/m is 4.70 eV, as a mean over polarisations (0.00 across c and 14 along c).", "Some polarisation reaches 1 per μm at 3.29 eV, and at 3.52 eV all of them do, a spread of 0.22 eV. By axis, it is first reached at 3.52 eV across c and 3.29 eV along c.", "Up to 10 eV, the mean ε₂, smoothed by 0.1 eV, has a peak of 10 at 6.1 eV.", "Sunlight (AM1.5G) offers 1.1 mA/cm² above the band gap of 3.18 eV, of which a film 500 nm thick on a mirror, with no reflection at its front, absorbs 0.6 by direct transitions. With only the radiative loss of a perfect absorber with that gap, a film's efficiency would be 1.7%.", "Spin–orbit coupling, which is left out, narrows the band gap by 0.08 eV, and may move the onsets by as much."]}, "run_times": {"this_property": ["HSE06 single point (4 atoms, 108 k-points): 8 s on 16 vCPUs (AMD EPYC).", "r²SCAN+rVV10 single point with independent-particle optics (4 atoms, 196 k-points, 50 bands, k·p interpolation between the k-points): 18 s on 4 vCPUs (AMD EPYC).", "r²SCAN+rVV10 single point with independent-particle optics (4 atoms, 196 k-points, 1 k-point for the optics, 14 empty bands): 8 s on 4 vCPUs (AMD EPYC).", "Together these used 3.9 vCPU-minutes."]}}